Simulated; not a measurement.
{"formula": "HgIn2Se4", "space_group": "I-4", "property": "relaxed structure and ground state", "method": {"name": "SCAN", "program": "VASP 6.6.1", "in_general": "The crystal is relaxed with density functional theory in VASP, a plane-wave PAW code, using SCAN, a meta-GGA functional, with spin. DFT starts from a learned potential's guess (PET-MAD or PET-OMat) where that lies near the starting structure, and from the starting structure too where the guess goes far. A few collinear magnetic orders are tried wherever a moment survives, and the relaxation keeps the starting symmetry unless such an order lowers it. All this is at 0 K, for perfectly ordered crystals, without zero-point energy, spin–orbit coupling, a Hubbard U or long-range dispersion forces. VASP gives the energies, forces and stresses, and our own optimiser moves the atoms and the cell, with the stress corrected for the finite cutoff."}, "values": {"volume_Å3_per_atom": 29.01, "density_g_per_cm3": 6.1, "formation_energy_eV_per_atom": -0.532, "band_gap_eV": 0.9, "least_direct_gap_eV": 0.9, "magnetic_order": "none"}, "structure": {"cell": {"a": 5.903, "c": 11.656}, "sites": [["Hg", "2a", 0, 0, 0], ["In", "2b", 0, 0, 0.5], ["In", "2c", 0, 0.5, 0.25], ["Se", "8g", 0.2249, 0.2654, 0.6374]], "relaxed_in": "SCAN", "starting_structure": "a measured one from the Crystallography Open Database", "before_relaxation": {"space_group": "I-4", "cell": {"a": 5.764, "c": 11.8}, "sites": [["Hg", "2a", 0, 0, 0], ["In", "2b", 0, 0, 0.5], ["In", "2c", 0, 0.5, 0.25], ["Se", "8g", 0.23, 0.27, 0.637]]}}, "measured": ["Measured at an unlisted temperature: a = 5.764 Å and c = 11.800 Å (Hahn et al., Zeitschrift für anorganische und allgemeine Chemie 279, 241, 1955; COD 1537377). The relaxed volume is 3.6% larger. In the measured cell, the relaxed fractional coordinates put every atom within 0.04 Å of its measured place."], "notes_on_the_results": {"notes": ["Relaxed HgIn₂Se₄: space group I-4, 7 atoms in the primitive cell, 29.01 Å³ per atom, 6.10 g/cm³", "Neighbours: Hg has 4 Se at 2.67 Å [HgSe₄ tetrahedron]. In1 has 4 Se at 2.60 Å [InSe₄ tetrahedron, angles 104 to 112°]. In2 has 4 Se at 2.61 Å [InSe₄ tetrahedron, angles 105 to 120°]. Se has 2 In at 2.60 and 2.61 Å and 1 Hg at 2.67 Å.", "Formation energy: −0.532 eV per atom, from simple cubic Hg (space group Pm-3m; SCAN puts this form 1 meV per atom lower than α-Hg), tetragonal In (space group I4/mmm) and trigonal Se (space group P3_121).", "Magnetism: no moments survive from a start with parallel spins.", "Band gap (SCAN): 0.90 eV, direct, at Γ."]}, "run_times": {"this_calculation": ["VASP, SCAN single point, 3 runs (7 atoms): from 1.9 min (3×3×3 k-mesh, spin-polarised, light settings) to 3.9 min (5×5×5 k-mesh) on 4 vCPUs, summing to 9.1 min.", "The learned potential PET-OMat, finite-difference Hessian to precondition DFT's relaxation (7 atoms): 11 s on 4 vCPUs (AMD EPYC).", "VASP, SCAN relaxation (7 atoms, 4×4×4 k-mesh, 3 steps): 3.4 min on 16 vCPUs (AMD EPYC).", "VASP, SCAN single point with band energies (7 atoms, 5×5×5 k-mesh, bands at 100 k-points): 4.5 min on 16 vCPUs (AMD EPYC).", "Together these used 2.7 vCPU-hours."]}}